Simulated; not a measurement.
{"film": "amorphous SiBCN with 8% H", "guest": "Ni", "charge": "0", "method": "Plane-wave PAW DFT in our DFT code, at Γ, in fixed periodic cells with one added atom of the guest. Many starts were proposed by a learned potential, and r²SCAN found every structure here, with a cutoff of 330 eV, coarse grids and a held total spin. Energies are single points at those structures, with a free spin and the program's search for lower electronic states, in r²SCAN, r²SCAN+rVV10 and PBEsol at 570 eV, and in HSE06 and DD-PBE0 at 510 eV. (The cutoffs are smooth, and the program's warnings quote their upper ends, 10% higher.) Another method may prefer another site, spin or path than r²SCAN's. DD-PBE0 is PBE0 with 1/ε∞ of exact exchange, here 0.27. A full shell with a wide gap was tested for a magnetic state only in r²SCAN. There is no spin–orbit coupling, and no thermal or zero-point term. A cell's highest filled and lowest empty Kohn–Sham levels are given where they lie at the guest, shifted for its images, which can put them outside the gap.", "cells": "The film is modelled by 5 periodic cells, with no surface, which were chosen from 12 for a low energy and a wide gap. Each was built from chosen groups, with no dangling bond, by Wooten, Winer and Weaire's bond switching on our own rough springs, at a chosen 2.3 g/cm³, so its chemistry is assumed, and a deposited film has more defects. The learned potential PET-MAD-S 1.6 then relaxed each, with or without a brief anneal, and kept whichever of 20 or more local disturbances lowered it, and r²SCAN+rVV10 relaxed it to zero stress. This record uses 3 of them. Once relaxed, the first has a threefold Si, a twofold B and two threefold C, and the second a twofold N.", "check_against_measurements": "This film and charge haven't been checked. In the method's main check, which it missed, singly charged ions' barriers in SiO₂ and As₂Se₃ were about a quarter too low. Six looser comparisons were from 56% too low to 31% too high, and four disputed or doubtful measurements were missed by factors of 2 to 9.", "known_errors": "Cells' barriers scatter by a median 21% of their mean. A missed chain leaves a barrier too high, and a missed site too low. Searched twice as hard from another seed, 11 barriers under 2.8 eV moved by a mean of 7% (37% at worst). Higher ones are usually too high: 11 moved by a mean of 12% (39% at worst), mostly downwards. The RPA, at r²SCAN's structures, differed from 113 full shells' barriers by a mean of 4%, and VASP's r²SCAN from 14 barriers by 1%. In cells four times as large, 9 barriers at charge +1 moved by a mean of 1.4%, and 3 other saddles weren't found again. Real films have rarer and deeper traps, and other defects, than a few small cells do.", "film_alone": {"atoms_in_a_cell": {"Si": 28, "B": 24, "N": 54, "C": 8, "H": 10}, "density_g_per_cm3": 2.4, "r²SCAN_permittivity_at_Γ_as_a_median_of_three_cells": {"static": 6.78, "optical": 3.76}, "gap_at_Γ_eV": {"r²SCAN": 2.57, "r²SCAN+rVV10": 2.55, "PBEsol": 2.1, "HSE06": 3.32, "DD-PBE0": 4.23}, "flaws_summed_over_these_cells": {"Si with 3 bonds": 1, "Si with 5 bonds": 1, "B with 2 bonds": 1, "N with 4 bonds": 4, "C with 3 bonds": 2, "N with 2 bonds": 1, "B with 4 bonds": 2}}, "definitions": "A cell's barrier is the highest top on the lowest chain of hops found that takes the guest from its lowest site to a site at least 10 Å away, and counts from the lowest site. The search, in r²SCAN, pulled the guest from the low sites in many directions, ran elastic bands between some of them, converged the saddles that mattered, and relaxed to both sides of each. The other methods were run only at the first site and r²SCAN's one or two highest tops, so they can miss their own highest. It's that atom's own barrier, with no field and no other defect. The charge is the whole cell's, and the barrier has no correction for its images. The film's strain energy is that of its atoms as they stand, with the guest taken away, over the untouched film. Its lasting change compares the last site with the first, each emptied and relaxed. Two of the film's atoms count as bonded up to 0.33 Å over their covalent radii's sum, unless both are Si, Ge, B or P and they share two or more N, O or C neighbours. A bond is listed as broken or made only if their distance also changes by over 0.5 Å, and a metal's contacts with metals, Si or Ge aren't listed.", "this_charge's_mean_energy_over_the_stablest_at_mid-gap_eV": {"r²SCAN": 0.07, "HSE06": 0.08}, "mean_barrier_eV": {"r²SCAN": 2.8, "r²SCAN+rVV10": 2.78, "PBEsol": 2.58, "HSE06": 2.86, "DD-PBE0": 2.89}, "methods_spread_percent_of_r²SCAN's": 11, "methods_agree_on_the_cells'_order": false, "rates": {"about": "log₁₀ of the rate a second of such a move, from each method's mean barrier, with an assumed prefactor of 10¹³ a second, no field, and the film and the charge unchanged. An error of 0.2 eV is 1.5 powers of ten at 400 °C.", "100 °C": {"r²SCAN": -24.8, "r²SCAN+rVV10": -24.5, "PBEsol": -21.8, "HSE06": -25.6, "DD-PBE0": -26.0, "r²SCAN's_slowest_and_fastest_cells": [-28.4, -21.9]}, "400 °C": {"r²SCAN": -8.0, "r²SCAN+rVV10": -7.8, "PBEsol": -6.3, "HSE06": -8.4, "DD-PBE0": -8.6, "r²SCAN's_slowest_and_fastest_cells": [-10.0, -6.3]}}, "by_cell": {"cell 1": {"search": "5 paths that a learned potential proposed, 591 pulls (141 of them drawing together atoms of the film that had lost a bond) and 17 bands met 197 sites and 68 converged saddles, in 24,727 force calls, of which the last 7,672 gained little or nothing.", "barrier_eV": {"r²SCAN": 3.07, "r²SCAN+rVV10": 2.99, "PBEsol": 2.8, "HSE06": 3.2, "DD-PBE0": 3.23, "r²SCAN in VASP 6.6.1": 3.06}, "r²SCAN": {"lowest_site": {"film's_bonds_changed": {"broken": {"Si–N": 1, "Si–C": 2, "B–C": 2}, "made": {"Si–C": 3, "Si–N": 1, "B–N": 2}}, "neighbours_Å": "N 2.09, C 2.11, C 2.15, B 2.15, B 2.25, Si 2.43", "guest's_Bader_charge_e": 0.35, "cell's_moment_μB": 0, "highest_filled_level": {"over_the_film's_valence_edge_eV": 0.53, "share_on_the_guest": 0.76}, "lowest_empty_level": {"over_the_film's_valence_edge_eV": 2.27, "share_on_the_guest": 0.39}, "film's_strain_energy_eV": 1.36, "atoms_within_3.6_Å_of_the_guest_xyz": "N -0.29 -1.14 -1.73; C -1.16 -1.40 1.05; C 0.70 1.30 -1.56; B 0.84 -0.18 -1.97; B -0.86 -0.31 2.06; Si -0.22 1.85 1.56; B 1.57 -2.35 0.27; N -1.58 0.98 2.26; N 2.63 -1.37 0.09; Si -1.12 1.81 -2.18; B -0.44 -2.60 1.70; N 1.01 -2.55 1.54; N 0.16 -0.50 3.12; Si -2.87 -1.27 0.52; N -2.40 1.98 -0.96; N -0.75 3.15 0.45; Si -1.86 -1.04 -2.49; N 1.86 -0.98 -2.57; N -2.99 -0.91 -1.21; B 3.09 -0.54 1.17; Si 0.80 -2.35 -2.30; Si 0.51 3.34 -0.79; N 1.24 -3.25 -0.88"}, "highest_top": {"distance_from_the_lowest_site_Å": 10.5, "film's_bonds_changed_since_then": {"broken": {"Si–C": 3, "Si–N": 1, "B–N": 2}, "made": {"Si–N": 1, "Si–C": 2, "B–C": 2}}, "neighbours_Å": "B 1.96, N 1.99, Si 2.35, B 2.39, N 2.42, N 2.50", "guest's_Bader_charge_e": 0.22, "cell's_moment_μB": 0, "highest_filled_level": {"over_the_film's_valence_edge_eV": 0.96, "share_on_the_guest": 0.71}, "lowest_empty_level": {"over_the_film's_valence_edge_eV": 2.39, "share_on_the_guest": 0.28}, "film's_strain_energy_eV": 0.76, "atoms_within_3.6_Å_of_the_guest_xyz": "B -0.30 1.05 -1.63; N -0.06 -1.99 0.07; Si 1.72 -1.54 -0.48; B 2.06 1.05 -0.60; N 2.41 -0.07 0.30; N -0.35 2.32 -0.80; N -1.39 -0.68 1.95; C 1.33 0.80 -2.08; N -0.05 1.85 1.86; Si -1.24 2.47 0.66; Si -0.31 0.42 2.80; Si -2.82 -0.18 1.00; Si -0.79 -2.38 1.68; N 1.22 -0.41 2.75; N -1.50 0.79 -2.55; N -2.63 1.50 0.77; Si -0.88 -2.86 -1.14; N 2.16 2.39 -0.03; Si 1.58 2.52 1.57; Si 2.71 0.09 2.03; N 2.39 -1.43 -2.07; B 1.94 -0.41 -2.93; Si -2.72 -0.41 -2.23"}, "hops": [{"top_eV": 2.03, "neighbours_at_the_top_Å": "B 1.91, C 2.02, B 2.04, C 2.21, N 2.21, Si 2.26", "next_site_eV": 0.08, "neighbours_there_Å": "N 1.89, C 1.95, Si 2.18, N 2.25, Si 2.44", "guest_moves_Å": 2.1, "film's_largest_move_Å": 2.2, "lesser_sites_passed": 4}, {"top_eV": 2.14, "neighbours_at_the_top_Å": "N 2.01, Si 2.09, Si 2.12, C 2.26, B 2.47, C 2.48, B 2.65", "next_site_eV": 1.63, "neighbours_there_Å": "N 1.95, C 2.07, B 2.08, Si 2.14, Si 2.26", "guest_moves_Å": 3.4, "film's_largest_move_Å": 0.6}, {"top_eV": 2.27, "neighbours_at_the_top_Å": "C 1.91, Si 2.06, N 2.09, B 2.12, N 2.22, N 2.24, B 2.33, N 2.38", "next_site_eV": 1.66, "neighbours_there_Å": "C 1.93, B 2.06, N 2.10, Si 2.14, N 2.21, N 2.50", "guest_moves_Å": 2.9, "film's_largest_move_Å": 1.2, "lesser_sites_passed": 2}, {"top_eV": 2.97, "neighbours_at_the_top_Å": "B 1.99, B 2.03, N 2.08, C 2.33, Si 2.45", "next_site_eV": 2.03, "neighbours_there_Å": "N 2.02, B 2.05, N 2.08, B 2.08, B 2.61", "guest_moves_Å": 3.9, "film's_largest_move_Å": 1.1, "lesser_sites_passed": 6}, {"top_eV": 2.85, "neighbours_at_the_top_Å": "N 1.99, B 2.00, C 2.02, B 2.17, B 2.20, N 2.26, Si 2.65", "next_site_eV": 2.31, "neighbours_there_Å": "N 1.93, B 2.02, C 2.04, Si 2.15, N 2.41", "guest_moves_Å": 2.8, "film's_largest_move_Å": 0.9, "lesser_sites_passed": 1}, {"top_eV": 3.07, "neighbours_at_the_top_Å": "B 1.96, N 1.99, Si 2.35, B 2.39, N 2.42, N 2.50", "next_site_eV": 2.67, "neighbours_there_Å": "N 2.00, B 2.03, N 2.09, N 2.13, Si 2.21", "guest_moves_Å": 1.8, "film's_largest_move_Å": 0.9}], "film's_bonds_changed_at_the_end": {"broken": {"Si–C": 3, "Si–N": 1, "B–N": 2}, "made": {"Si–N": 1, "Si–C": 2, "B–C": 2}}, "lasting_change_in_the_film_eV": 0.0}}, "cell 2": {"search": "9 paths that a learned potential proposed, 531 pulls (114 of them drawing together atoms of the film that had lost a bond) and 17 bands met 269 sites and 66 converged saddles, in 21,872 force calls, of which the last 4,223 gained little or nothing.", "barrier_eV": {"r²SCAN+rVV10": 2.74, "PBEsol": 2.44, "HSE06": 2.72, "DD-PBE0": 2.75}, "r²SCAN": {"lowest_site": {"film's_bonds_changed": {"broken": {"Si–N": 4, "B–C": 2, "B–N": 2}, "made": {"Si–N": 3, "B–N": 5}}, "neighbours_Å": "N 1.84, N 1.91, Si 2.13", "guest's_Bader_charge_e": 0.08, "cell's_moment_μB": 0, "lowest_empty_level": {"over_the_film's_valence_edge_eV": 2.31, "share_on_the_guest": 0.37}, "film's_strain_energy_eV": -1.0, "atoms_within_3.6_Å_of_the_guest_xyz": "N 1.55 -0.03 0.98; N -1.75 -0.21 -0.74; Si 1.24 -1.24 -1.20; H -1.75 -1.22 -0.94; B 0.84 0.21 2.20; N 0.61 1.59 2.42; N 1.65 -0.25 -2.57; Si -3.11 0.15 0.35; Si -2.24 0.50 -2.32; N 3.02 -1.02 -0.83; Si 3.19 -0.23 0.82; N 0.67 -0.90 3.18; N 1.06 -2.92 -1.45"}, "highest_top": {"distance_from_the_lowest_site_Å": 6.8, "film's_bonds_changed_since_then": {"made": {"Si–N": 1}}, "neighbours_Å": "N 1.92, Si 2.38, Si 2.39, N 2.54", "guest's_Bader_charge_e": 0.12, "cell's_moment_μB": 0, "highest_filled_level": {"over_the_film's_valence_edge_eV": 1.6, "share_on_the_guest": 0.84}, "film's_strain_energy_eV": -2.73, "atoms_within_3.6_Å_of_the_guest_xyz": "N 0.13 -1.48 1.21; Si -1.59 -1.62 0.70; Si -1.97 1.17 0.66; N -2.51 -0.30 -0.21; H -0.73 2.48 -0.96; N -1.42 0.72 2.25; N -0.99 2.60 0.02; N -0.42 -1.73 -2.18; H 2.03 0.20 -2.04; H -1.39 -1.42 -2.13; Si 0.49 -0.81 2.85; Si 1.17 -2.89 0.96; C 1.00 0.87 3.12; B -0.36 1.45 3.05; N 1.94 -0.21 -2.96; Si 0.44 -0.89 -3.41"}, "hops": [{"top_eV": 1.13, "neighbours_at_the_top_Å": "N 1.89, Si 2.10, N 2.32, N 2.51", "next_site_eV": 0.22, "neighbours_there_Å": "N 1.87, N 2.02, Si 2.21, N 2.24", "guest_moves_Å": 2.0, "film's_largest_move_Å": 1.8, "lesser_sites_passed": 1}, {"top_eV": 1.23, "neighbours_at_the_top_Å": "N 2.00, Si 2.01, N 2.03, N 2.27", "next_site_eV": 0.77, "neighbours_there_Å": "N 1.90, N 1.97, B 2.16, Si 2.18", "guest_moves_Å": 1.6, "film's_largest_move_Å": 0.8}, {"top_eV": 2.3, "neighbours_at_the_top_Å": "C 1.99, N 2.06, Si 2.13", "next_site_eV": 0.6, "neighbours_there_Å": "N 1.93, B 1.98, C 2.01, B 2.18", "guest_moves_Å": 3.2, "film's_largest_move_Å": 1.3, "lesser_sites_passed": 1}, {"neighbours_at_the_top_Å": "N 1.92, Si 2.38, Si 2.39, N 2.54", "next_site_eV": 1.67, "neighbours_there_Å": "N 1.89, N 1.89, Si 2.22", "guest_moves_Å": 3.8, "film's_largest_move_Å": 0.6}, {"top_eV": 2.07, "neighbours_at_the_top_Å": "N 1.87, Si 2.29, N 2.33, N 2.41, Si 2.54", "next_site_eV": 0.97, "neighbours_there_Å": "N 1.76, N 1.92, Si 2.18", "guest_moves_Å": 1.7, "film's_largest_move_Å": 0.7}, {"top_eV": 2.35, "neighbours_at_the_top_Å": "H 2.07, N 2.15, Si 2.22, N 2.52", "next_site_eV": 1.93, "neighbours_there_Å": "N 1.85, B 2.05, Si 2.30", "guest_moves_Å": 2.9, "film's_largest_move_Å": 1.4, "lesser_sites_passed": 1}], "film's_bonds_changed_at_the_end": {"made": {"Si–N": 1}}, "lasting_change_in_the_film_eV": -0.04}}, "cell 3": {"search": "6 paths that a learned potential proposed, 227 pulls (25 of them drawing together atoms of the film that had lost a bond) and 10 bands met 98 sites and 23 converged saddles, in 7,544 force calls, of which the last 3,954 gained little or nothing.", "barrier_eV": {"r²SCAN": 2.58, "r²SCAN+rVV10": 2.6, "PBEsol": 2.51, "HSE06": 2.68, "DD-PBE0": 2.68}, "r²SCAN": {"lowest_site": {"film's_bonds_changed": {"broken": {"Si–N": 2}, "made": {"Si–N": 1, "B–N": 1}}, "neighbours_Å": "N 1.93, N 1.98, N 2.03, Si 2.21", "guest's_Bader_charge_e": 0.23, "cell's_moment_μB": 0, "lowest_empty_level": {"over_the_film's_valence_edge_eV": 2.03, "share_on_the_guest": 0.44}, "film's_strain_energy_eV": 1.75, "atoms_within_3.6_Å_of_the_guest_xyz": "N 0.89 1.45 0.92; N 1.13 -0.86 1.38; N -0.78 1.10 -1.52; Si -1.51 -1.43 -0.76; B 1.78 1.37 -0.25; B -0.23 -0.02 -2.32; B 1.22 0.52 1.94; Si -2.16 1.34 -0.47; N -2.80 -0.28 -0.52; N -0.92 -1.32 -2.47; Si 2.87 -0.91 0.79; N 1.57 2.34 -1.35; N 0.96 0.42 -3.00; N -1.92 2.47 0.86; C 3.17 0.74 -0.02; Si 0.52 -2.25 2.30; B 1.87 1.41 -2.41; H 2.22 -2.73 -0.50; B 1.44 2.62 2.01"}, "highest_top": {"distance_from_the_lowest_site_Å": 5.6, "film's_bonds_changed_since_then": {"broken": {"Si–N": 1, "B–N": 1}, "made": {"Si–N": 2}}, "neighbours_Å": "H 1.50, N 2.02, N 2.06, B 2.10, N 2.45", "guest's_Bader_charge_e": 0.41, "cell's_moment_μB": 0, "highest_filled_level": {"over_the_film's_valence_edge_eV": 1.34, "share_on_the_guest": 0.65}, "film's_strain_energy_eV": 1.89, "atoms_within_3.6_Å_of_the_guest_xyz": "H 1.03 1.06 -0.25; N -0.06 1.84 -0.47; N 0.33 -1.92 0.52; N -2.02 0.23 -0.32; B -1.70 0.37 1.18; B -1.32 1.34 -1.24; N 0.21 -1.25 -2.09; Si -0.34 -2.49 -1.03; N -1.70 -0.85 2.04; Si -0.74 -2.26 1.83; B 1.71 -2.45 0.31; H 1.57 1.63 1.99; N -1.15 0.69 -2.76; Si 0.35 3.11 0.64; B -0.53 -0.52 -3.12; N -2.16 1.60 1.95; C 2.53 -1.87 -1.06; B 1.52 -1.86 -2.32; N 1.72 2.57 1.63"}, "hops": [{"top_eV": 2.35, "neighbours_at_the_top_Å": "H 1.50, N 1.96, B 1.98, N 2.11", "next_site_eV": 1.56, "neighbours_there_Å": "H 1.43, N 1.86, N 2.02, N 2.08, B 2.14", "guest_moves_Å": 5.6, "film's_largest_move_Å": 1.6, "lesser_sites_passed": 8}, {"top_eV": 2.58, "neighbours_at_the_top_Å": "H 1.50, N 2.02, N 2.06, B 2.10, N 2.45", "next_site_eV": 1.85, "neighbours_there_Å": "N 1.93, N 1.98, B 2.04, N 2.34", "guest_moves_Å": 0.3, "film's_largest_move_Å": 2.5}, {"top_eV": 2.35, "neighbours_at_the_top_Å": "N 1.88, B 2.13, N 2.31", "next_site_eV": 1.24, "neighbours_there_Å": "B 1.80, N 2.03, N 2.10, B 2.18, C 2.25", "guest_moves_Å": 2.2, "film's_largest_move_Å": 1.1}, {"top_eV": 2.29, "neighbours_at_the_top_Å": "B 1.83, N 1.98, N 2.08, B 2.25", "next_site_eV": 1.14, "neighbours_there_Å": "C 1.89, B 1.91, N 1.99, Si 2.40, Si 2.47", "guest_moves_Å": 2.3, "film's_largest_move_Å": 0.8, "lesser_sites_passed": 2}, {"top_eV": 2.04, "neighbours_at_the_top_Å": "N 2.04, N 2.11, Si 2.18, B 2.24, C 2.36", "next_site_eV": 0.81, "neighbours_there_Å": "N 1.82, N 1.89, Si 2.16", "guest_moves_Å": 2.4, "film's_largest_move_Å": 0.8}, {"top_eV": 1.61, "neighbours_at_the_top_Å": "N 2.00, N 2.06, N 2.10, B 2.15, Si 2.32", "next_site_eV": 1.41, "neighbours_there_Å": "N 1.88, N 1.95, B 2.05, Si 2.33, Si 2.79", "guest_moves_Å": 1.5, "film's_largest_move_Å": 0.8}], "film's_bonds_changed_at_the_end": {"broken": {"Si–N": 1, "B–N": 1}, "made": {"Si–N": 2}}, "lasting_change_in_the_film_eV": -0.09}}}, "doubts": ["Some of these results are doubtful; see the notes after them."], "notes_on_the_results": {"doubts": ["At the highest top in cell 1, the state in DD-PBE0 has opposite spins on different atoms, but the structure was found without spin.", "At the lowest site in cell 1, the guest binds to or undoes a flaw of the cell's own (C with 3 bonds, N with 4 bonds, Si with 3 bonds, Si with 5 bonds), which may hold some of the charge, and may be rarer in a real film.", "At the lowest site in cell 2, the guest binds to or undoes a flaw of the cell's own (N with 2 bonds, N with 4 bonds), which may hold some of the charge, and may be rarer in a real film.", "At the lowest site in cell 3, the guest binds to or undoes a flaw of the cell's own (N with 4 bonds), which may hold some of the charge, and may be rarer in a real film.", "In the single step over the highest top in cell 3, one of the film's atoms moves 2.5 Å, and the guest only 0.3 Å. That may be what frees the guest, or a lower chain may avoid it."]}, "run_times": ["further relaxations at one charge, in r²SCAN at the searches' cutoff, in our DFT code, 3 runs (125 atoms): 102 to 139 s each on one H100.", "a stretch of the search for hops, in r²SCAN at the searches' cutoff, in our DFT code, 7 runs (125 atoms): 391 to 2,159 s each on one H100.", "searches for saddles and their ends with a learned potential, and not DFT, 6 runs (125 atoms): 266 to 449 s each on one shared H100.", "saddles from proposed paths, in r²SCAN at the searches' cutoff, in our DFT code, 3 runs (125 atoms): 91 to 159 s each on one H100.", "bands that could complete a lower chain, in r²SCAN at the searches' cutoff, in our DFT code, 4 runs (125 atoms): 30 to 54 s each on one H100.", "single points in r²SCAN, with the search for lower states, in our DFT code, 11 runs (124 to 125 atoms): 48 to 845 s each on 8 vCPUs (AMD EPYC 9755, Intel Xeon 6975P-C).", "single points in r²SCAN, then r²SCAN+rVV10, then PBEsol, with the search for lower states, in our DFT code, 7 runs (125 atoms): 193 to 412 s each on 8 vCPUs (AMD EPYC 9755).", "single points in HSE06, then DD-PBE0, with the search for lower states, in our DFT code, 7 runs (125 atoms): 38 to 71 s each on one H100.", "relaxations of the film with the guest taken out, in r²SCAN at the searches' cutoff, in our DFT code, 3 runs (124 atoms): 174 to 311 s each on 4 vCPUs (AMD EPYC 9755)."]}